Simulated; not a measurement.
{"formula": "LaGaO3", "space_group": "Pnma", "property": "relaxed structure and ground state", "method": {"name": "B3LYP", "program": "dft", "in_general": "The crystal is relaxed with density functional theory in a plane-wave PAW code, using B3LYP, a hybrid functional that was fitted to molecules, with a fifth of exact exchange, with spin. DFT starts from a learned potential's guess (PET-MAD or PET-OMat) where that lies near the starting structure, and from the starting structure too where the guess goes far. A few collinear magnetic orders are tried wherever a moment survives, and the relaxation keeps the starting symmetry unless such an order lowers it. All this is at 0 K, for perfectly ordered crystals, without zero-point energy, spin–orbit coupling, a Hubbard U or long-range dispersion forces. Here r²SCAN relaxes each crystal first and searches its magnetic orders. B3LYP then relaxes it again on a coarser k-mesh, and its energy is corrected to the usual mesh by the change that r²SCAN shows between the two. In HSE06, where we tested it, that leaves an error of about 2 meV per atom in an insulator, and up to 20 in a metal. Where both functionals give a crystal no moments and a gap of over 0.15 eV, and r²SCAN shows that the coarser mesh displaces its structure, that is corrected in the same way."}, "structure": {"cell": {"a": 5.583, "b": 7.871, "c": 5.557}, "sites": [["La", "4c", 0.0319, 0.25, 0.4929], ["Ga", "4a", 0, 0, 0], ["O", "4c", -0.0148, 0.25, 0.9264], ["O", "8d", 0.2171, 0.5395, 0.7179]], "relaxed_in": "B3LYP", "starting_structure": "a measured one from the Crystallography Open Database", "before_relaxation": {"space_group": "Pnma", "cell": {"a": 5.49, "b": 7.771, "c": 5.523}, "sites": [["La", "4c", 0.0175, 0.25, 0.4964], ["Ga", "4a", 0, 0, 0], ["O", "4c", 0.005, 0.25, 0.9335], ["O", "8d", 0.219, 0.5371, 0.72]]}}, "values": {"volume_Å3_per_atom": 12.21, "density_g_per_cm3": 6.98, "formation_energy_eV_per_atom": -2.876, "band_gap_eV": 5.32, "least_direct_gap_eV": 5.41, "magnetic_order": "none"}, "measured": ["Measured at an unlisted temperature: a = 5.490 Å, b = 7.771 Å and c = 5.523 Å (Vasylechko et al., Materials Research Bulletin 35, 333, 2000; COD 1526869). The relaxed volume is 3.6% larger. In the measured cell, the relaxed fractional coordinates put every atom within 0.12 Å of its measured place."], "notes_on_the_results": {"notes": ["Relaxed LaGaO₃: space group Pnma, 20 atoms in the primitive cell, 12.21 Å³ per atom, 6.98 g/cm³", "Neighbours: La has 10 O at 2.42 to 3.16 Å [2 more O at 3.30 Å]. Ga has 6 O at 2.01 Å [GaO₆ octahedron]. O1 has 2 Ga at 2.01 Å (156° apart) and 4 La (2 at 2.42 to 2.57 and 2 at 3.09 to 3.16 Å). O2 has 2 Ga at 2.01 Å (157° apart) and 3 La (1 at 2.46, 1 at 2.65 and 1 at 2.80 Å). The shortest La–Ga distance is 3.27 Å, La–La 3.88 Å and Ga–Ga 3.94 Å.", "Formation energy: −2.876 eV per atom, from double hcp La (space group P6_3/mmc), α-Ga (space group Cmce) and O₂ molecules.", "Magnetism: no moments.", "r²SCAN had relaxed the crystal to 11.82 Å³ per atom.", "Band gap (B3LYP): 5.32 eV, indirect, from the zone-boundary point k = (0.5, 0, 0.5) to Γ. The least direct gap is 5.41 eV, at Γ. On this structure r²SCAN's gap is 4.05 eV, and its least direct gap is 4.16 eV. Here k is in the reciprocal axes of the conventional cell."]}, "run_times": {"this_calculation": ["r²SCAN single point, 4 runs (20 atoms): from 4 s (18 k-points) to 24 s (36 k-points, spin-polarised) on 4 vCPUs (AMD EPYC), summing to 56 s.", "r²SCAN relaxation (20 atoms, 36 k-points, 7 steps): 47 s on 4 vCPUs (AMD EPYC).", "B3LYP relaxation (20 atoms, 18 k-points, 7 steps): 3.4 min on 16 vCPUs (Intel Xeon).", "r²SCAN single point with band energies (20 atoms, 36 k-points, bands at 75 k-points): 6 s on 16 vCPUs (AMD EPYC).", "r²SCAN single point with band energies (20 atoms, 36 k-points, bands at 15 k-points): 8 s on 4 vCPUs (AMD EPYC).", "B3LYP single point with band energies (20 atoms, 24 k-points, bands at 2 k-points): 46 s on 16 vCPUs (AMD EPYC).", "Together these used 75 vCPU-minutes."]}}